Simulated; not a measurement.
{"formula": "V3Mn2Ru", "space_group": "P4/mmm", "property": "Bader charges", "method": {"name": "r²SCAN, with Bader's analysis of the density", "program": "our DFT code", "known_error": "In our tests on over 100 crystals, our DFT code's and VASP's mean charges of an element differed by 0.01 e in the median, and by about 0.3 e at most, in perchlorates, where our DFT code's match a calculation with all the electrons."}, "notes": ["Sites are numbered by element in the order of the structure's list, and are given only where an element's atoms differ by 0.05 e or more.", "A Bader charge is not an oxidation state: in a salt it's usually smaller, and in an alloy it also counts how the atoms share the space.", "Our own script averages the atoms' charges, and gives any maximum of the density on a bond between two like atoms of a non-metal or metalloid to those atoms.", "Electrons between the atoms, as in an electride, count as an atom's unless the density has a maximum there.", "The remaining notes are on the crystal's structure and ground state.", "r²SCAN can give a metal moments that are too large, or that the real one lacks, and can choose the wrong order.", "r²SCAN's large moments on V made several metals' volumes over 5% too large in our tests."], "values": {"mean_charges_e": {"V": 0.76, "Mn": -0.52, "Ru": -1.24}, "charges_of_unlike_sites_e": {"V1": 0.6, "V2": 0.84}, "mean_basin_volumes_Å3": {"V": 10.9, "Mn": 14.6, "Ru": 18.4}}, "structure": {"cell": {"a": 2.988, "c": 8.986}, "sites": [["V", "1a", 0, 0, 0], ["V", "2g", 0, 0, 0.3306], ["Mn", "2h", 0.5, 0.5, 0.1642], ["Ru", "1d", 0.5, 0.5, 0.5]], "relaxed_in": "r²SCAN", "starting_structure": "a calculated one from the Open Quantum Materials Database"}, "ground_state": {"method": "r²SCAN", "program": "our DFT code", "energy_above_hull_meV_per_atom": 17, "magnetic_order": "ferrimagnetic"}, "run_times": {"this_property": ["Our DFT code, r²SCAN single point with Bader charges (6 atoms, 1,152 k-points, spin-polarised): 64 s on 4 vCPUs (AMD EPYC)."]}}